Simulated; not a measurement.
{"formula": "LiCeOS", "space_group": "P4/nmm", "property": "relaxed structure and formation energy", "method": {"name": "r²SCAN", "program": "dft", "known_error": "On compounds other than oxides and halides in our tests, it missed measured formation enthalpies by 0.06 eV per atom and volumes by 1.6% on average. Its competing phases and elements may have used any of our builds. Put on one zero, their energies agreed within 0.13 meV per atom in nine of ten, but about one magnetic run in fifty ended in another state."}, "notes": ["A learned potential took the relaxation's first steps, and DFT finished it. No distortion of lower symmetry was looked for, except any that an order of spins or orbitals brings, so the crystal may be unstable against one.", "The hull is built from a list of measured and predicted phases of these elements, in the same method. Most of those were relaxed by a learned potential and then loosely by DFT, which in a few left the potential's cell as it was.", "The formation energy is relative to bcc Li, fcc Ce, O₂ molecules and orthorhombic S₈.", "Our list of phases has no other structure of this formula, so none was compared.", "r²SCAN leaves the 4f electron of trivalent Ce at the Fermi level, which can make an insulator a metal. A partly filled 4f shell has several states in r²SCAN, and a calculation can end in one that is up to 0.1 eV per atom above the lowest.", "Its gap is called direct or indirect in the zone of the magnetic cell, which is twice as large as the crystal's primitive cell and folds its bands.", "Beside the open 4f shell of trivalent Ce, Eu or Yb, the gap in r²SCAN usually opens at the 4f levels, and was 4 to 8 times too narrow in our tests on five oxides.", "r²SCAN can choose the wrong magnetic order, or give one to a crystal that really has none.", "The moment on Ce is the spin alone, without the orbital moment, which opposes the spin and is usually larger."], "caution": "Some of these results are doubtful; see the notes after them.", "values": {"formation_energy_eV_per_atom": -2.673, "energy_above_hull_meV_per_atom": 10, "cohesive_energy_eV_per_atom": 5.51, "band_gap_eV": 0.6, "gap_is_direct": true, "least_direct_gap_eV": 0.6, "density_g_per_cm3": 4.72, "volume_Å3_per_atom": 17.17, "magnetic_order": "antiferromagnetic", "kind_of_order_is_decided_in_this_method": false, "net_moment_μB_per_formula_unit": 0.0, "dimensions_of_bonding": 3, "is_polar": false, "nearest_neighbours_Å": {"Ce–O": 2.34, "Li–S": 2.44}, "neighbours": {"Li": "4 S at 2.44 Å [LiS₄ tetrahedron]", "Ce": "4 O at 2.34 Å and 4 S at 3.28 Å", "O": "4 Ce at 2.34 Å", "S": "4 Li at 2.44 Å and 4 Ce at 3.28 Å"}, "shortest_distances_of_other_pairs_Å": {"Li–Li": 2.81, "Li–Ce": 3.69, "Ce–Ce": 3.74}, "lowest_mixture_of_other_formulas": [{"formula": "Ce2O2S", "space_group": "P-3m1", "share_of_atoms": 0.625, "formation_energy_eV_per_atom": -3.386, "structure_is_from": "the Materials Project"}, {"formula": "Li2S", "space_group": "Fm-3m", "share_of_atoms": 0.375, "formation_energy_eV_per_atom": -1.511, "structure_is_from": "the Materials Project"}], "energy_above_that_mixture_meV_per_atom": 10}, "structure": {"origin_choice": 2, "cell": {"a": 3.976, "c": 8.689}, "sites": [["Li", "2a", 0.75, 0.25, 0], ["Ce", "2c", 0.25, 0.25, 0.3582], ["O", "2b", 0.75, 0.25, 0.5], ["S", "2c", 0.25, 0.25, 0.8362]], "relaxed_in": "r²SCAN", "before_relaxation": {"source": "a calculated one from the Alexandria database", "space_group": "P4/nmm", "origin_choice": 2, "cell": {"a": 3.935, "c": 8.736}, "sites": [["Li", "2a", 0.75, 0.25, 0], ["Ce", "2c", 0.25, 0.25, 0.3565], ["O", "2b", 0.75, 0.25, 0.5], ["S", "2c", 0.25, 0.25, 0.8332]]}}, "notes_on_the_results": {"notes": ["Through its 4 S, Li shares edges with 4 Li and 4 Ce, and corners with 4 Li (Li–S–Li 109°) and 8 Ce. Through its 4 O and 4 S, Ce shares faces with 4 Ce, edges with 4 Li and 4 Ce, and corners with 8 Li and 4 Ce.", "The magnetic order is undecided, since the states that were compared may fill their orbitals differently.", "In its magnetic order, a distortion shifts atoms by up to 0.02 Å, which is averaged out in the structure that is given. Before that averaging, Ce has 4 O (1 at 2.32, 2 at 2.34 and 1 at 2.35 Å)."]}, "run_times": {"relaxation_and_ground_state": ["The learned potential PET-MAD, first guess at the structure, which DFT may not use (8 atoms): 13 s on 4 vCPUs (Intel Xeon).", "r²SCAN single point, 8 runs (spin-polarised): from 17 s (8 atoms, 64 k-points) to 84 s (8 atoms, 512 k-points) on 4 vCPUs (Intel Xeon), summing to 6.0 min.", "r²SCAN single point, 3 runs (spin-polarised): from 77 s (16 atoms, 64 k-points, light settings) to 4.3 min (32 atoms, 32 k-points, light settings) on 16 vCPUs (Intel Xeon), summing to 8.7 min.", "r²SCAN relaxation, 2 runs (spin-polarised, 7 steps): 57 s (8 atoms, 294 k-points) and 5.0 min (16 atoms, 72 k-points) on 16 vCPUs (Intel Xeon).", "r²SCAN single point (8 atoms, 128 k-points, light settings): 7 s on 4 vCPUs (Intel Xeon).", "r²SCAN relaxation, with its SCF unconverged (16 atoms, 72 k-points, spin-polarised): 66 s on 16 vCPUs (Intel Xeon).", "r²SCAN single point with band energies, 2 runs (16 atoms, 150 k-points, spin-polarised): 2.6 min (bands at 5 k-points) and 3.4 min (bands at 139 k-points) on 16 vCPUs (Intel Xeon).", "Together these used 6.2 vCPU-hours."]}}